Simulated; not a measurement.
{"formula": "Ag2Mg2TeO6", "space_group": "C2/m", "property": "electric field gradients and quadrupole couplings", "method": {"name": "r²SCAN", "program": "dft", "known_error": "In our tests on 74 crystals, 83 quadrupole couplings of various elements lay typically 10% from the measured ones, and within 25% four times in five, though small ones can be far off."}, "notes": ["The gradients are for atoms at rest. Vzz is the tensor's principal value of largest size. A coupling is the size of eQVzz/h, for the isotope's tabulated quadrupole moment Q (Stone, IAEA, INDC(NDS)-0833, 2021). A site's number counts its element's sites in the structure's order.", "Spin–orbit coupling is left out, which can move the gradients at and beside Te. In our tests it moved some heavy elements' by next to nothing, and Bi's in Bi₂Se₃ by over half.", "The remaining notes are on the crystal's structure and ground state.", "r²SCAN puts Cu's and Ag's filled d levels too high, so such a compound's gap is typically 0.8 to 1.5 eV too narrow, and can close."], "structure": {"cell": {"a": 5.293, "b": 9.196, "c": 6.321, "beta": 99.27}, "sites": [["Ag", "4g", 0, 0.1628, 0], ["Mg", "4h", 0, 0.3368, 0.5], ["Te", "2c", 0, 0, 0.5], ["O", "4i", 0.3354, 0, 0.6591], ["O", "8j", 0.1211, 0.1581, 0.3338]], "relaxed_in": "r²SCAN", "starting_structure": "a calculated one from the Alexandria database"}, "values": {"sites": {"Ag": {"Vzz_1e21_V_per_m2": -18.7, "asymmetry": 0.07}, "Mg": {"Vzz_1e21_V_per_m2": 1.12, "asymmetry": 0.24, "Vzz_axis": "at 68° to its shortest bond (to O)", "isotope": "25Mg", "quadrupole_coupling_size_MHz": 5.4, "highest_NQR_line_MHz": 1.6}, "Te": {"Vzz_1e21_V_per_m2": -14.6, "asymmetry": 0.25}, "O1": {"Vzz_1e21_V_per_m2": 12.1, "asymmetry": 0.05, "isotope": "17O", "quadrupole_coupling_size_MHz": 7.5, "highest_NQR_line_MHz": 2.25}, "O2": {"Vzz_1e21_V_per_m2": 9.05, "asymmetry": 0.65, "isotope": "17O", "quadrupole_coupling_size_MHz": 5.6, "highest_NQR_line_MHz": 1.57}}}, "ground_state": {"method": "r²SCAN", "program": "dft", "energy_above_hull_meV_per_atom": 17, "magnetic_order": "none"}, "run_times": {"this_property": ["r²SCAN single point with electric field gradients (11 atoms, 240 k-points): 22 s on 4 vCPUs (AMD EPYC)."]}}